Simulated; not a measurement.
{"formula": "TmPO4", "space_group": "I4_1/amd", "property": "the electronic and static permittivities, Born charges and optical vibrations at Γ", "method": {"name": "the dielectric response, starting from the crystal as relaxed in HSE06", "program": "our DFT code", "run_in": "HSE06", "as_run": ["Our DFT code calculated the response to a field and the vibrations at Γ by perturbation theory in HSE06, for the relaxed crystal."], "by_quantity": ["birefringence: HSE06, of the electrons alone, at long wavelengths; in size", "refractive index: HSE06, of the electrons alone, at long wavelengths"], "in_general": "Perturbation theory gives the electronic permittivity and, except in most magnets, the Born charges. Where it can't take the ground state's functional, another stands in. Harmonic vibrations give the ions' part. Against measurements, r²SCAN's electronic permittivity was typically 5% off (HSE06's 2%), at worst 31% high or 66% low, and the top frequency 3%. Across 120 crystals, r²SCAN's static permittivity was typically 4% off below 20, and 21% above. Our DFT code gives the electrons' response and force constants. A repeat uses VASP. Our own scripts take slopes where runs give only forces or Berry phases, impose symmetry and sum rules, find the modes, and apply Gonze and Lee's formulas.", "caveats": ["Our PAW files hold the 4f electrons of Tm in the core, as those of a trivalent ion, so its 4f moments and levels are left out unless a method treats that shell by name."]}, "notes": ["Our DFT code calculated the response to a field and the vibrations at Γ by perturbation theory in HSE06, for the relaxed crystal."], "structure": {"origin_choice": 2, "cell": {"a": 6.823, "c": 5.939}, "sites": [["Tm", "4a", 0, 0.75, 0.125], ["P", "4b", 0, 0.25, 0.375], ["O", "16h", 0, 0.0744, 0.2128]], "relaxed_in": "HSE06", "starting_structure": "a measured one from the Crystallography Open Database"}, "values": {"electronic_permittivity": 3.01, "static_permittivity": 8.6, "refractive_index": 1.736, "birefringence": 0.093, "lowest_optical_vibration_at_Γ_in_cm⁻¹": 129, "highest_vibration_at_Γ_without_the_longitudinal_shift_in_cm⁻¹": 1083, "highest_vibration_at_Γ_with_the_longitudinal_shift_in_cm⁻¹": 1211}, "notes_on_the_results": {"notes": ["Electronic permittivity ε∞, with the ions held: 2.90 in the plane of a and b and 3.23 along c, with a mean of 3.01. Well below the gap and above the vibrations, the mean gives a refractive index of 1.736, and the birefringence is 0.093, with the higher index for a field along c.", "Born charges in e, as means over directions: Tm +3.88, P +3.70 (principal values +3.38, +3.38 and +4.33), O −1.90 (principal values −2.85, −1.78 and −1.05).", "Static permittivity, with the ions free and the cell held: 8.19 in the plane of a and b and 9.33 along c, with a mean of 8.57. Of the 5.55 that the ions add to the mean, 2.75 comes from the vibration at 196 cm⁻¹ (kinetic energy 47% O, 35% Tm and 18% P), 1.66 from that at 262 cm⁻¹ (55% O, 35% Tm and 10% P) and 0.50 from that at 1008 cm⁻¹ (59% O and 41% P). The polar vibrations' mean frequency, weighted by what each adds and taken over inverse squares, is 238 cm⁻¹.", "Optical vibrations at Γ, without the longitudinal shift, run from 129 to 1083 cm⁻¹, and number 33. The lowest one's kinetic energy is 100% O, and the highest one's 60% O and 40% P. With the field that a long polar wave brings, the highest frequency in any direction is 1211 cm⁻¹, and that vibration's kinetic energy is 53% O and 47% P."]}, "run_times": {"this_calculation": ["Our DFT code, HSE06 DFPT Γ-point phonons with their ground state (12 atoms, 4×4×4 k-mesh): 9.5 min on 16 vCPUs (Intel Xeon).", "Our DFT code, HSE06 single point (12 atoms, 3×3×3 k-mesh): 7 s on 16 vCPUs (AMD EPYC).", "Our DFT code, HSE06 DFPT permittivity and Born charges with their ground state (12 atoms, 3×3×3 k-mesh, 4×4×4 k-mesh for the field's response in a reduced basis, 3×3×3 k-mesh for the exact exchange in that response): 8.7 min on 16 vCPUs (Intel Xeon).", "Together these used 4.9 vCPU-hours."]}}